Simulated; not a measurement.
{"formula": "Sc5SiO5", "space_group": "C2/m", "property": "electric field gradients and quadrupole couplings", "method": {"name": "r²SCAN", "program": "dft", "known_error": "In our tests on 74 crystals, 83 quadrupole couplings of various elements lay typically 10% from the measured ones, and within 25% four times in five, though small ones can be far off."}, "notes": ["The gradients are for atoms at rest. Vzz is the tensor's principal value of largest size. A coupling is the size of eQVzz/h, for the isotope's tabulated quadrupole moment Q (Stone, IAEA, INDC(NDS)-0833, 2021). A site's number counts its element's sites in the structure's order."], "caution": "Some of these results are doubtful; see the notes after them.", "values": {"sites": {"Sc1": {"Vzz_1e21_V_per_m2": -8.66, "asymmetry": 0.58, "Vzz_axis": "along b (towards a neighbouring Si)", "isotope": "45Sc", "quadrupole_coupling_size_MHz": 46.1, "highest_NQR_line_MHz": 9.53}, "Sc2": {"Vzz_1e21_V_per_m2": -6.44, "asymmetry": 0.27, "Vzz_axis": "towards a neighbouring O", "isotope": "45Sc", "quadrupole_coupling_size_MHz": 34.3, "highest_NQR_line_MHz": 7.29}, "Sc3": {"Vzz_1e21_V_per_m2": 6.04, "asymmetry": 0.36, "Vzz_axis": "along b", "isotope": "45Sc", "quadrupole_coupling_size_MHz": 32.1, "highest_NQR_line_MHz": 6.79}, "Si": {"Vzz_1e21_V_per_m2": -0.64, "asymmetry": 0.87}, "O1": {"Vzz_1e21_V_per_m2": -3.23, "asymmetry": 0.94, "isotope": "17O", "quadrupole_coupling_size_MHz": 2.0, "highest_NQR_line_MHz": 0.534}, "O2": {"Vzz_1e21_V_per_m2": 2.2, "asymmetry": 0.64, "isotope": "17O", "quadrupole_coupling_size_MHz": 1.36, "highest_NQR_line_MHz": 0.381}, "O3": {"Vzz_1e21_V_per_m2": 2.86, "asymmetry": 0.18, "isotope": "17O", "quadrupole_coupling_size_MHz": 1.77, "highest_NQR_line_MHz": 0.528}}}, "structure": {"cell": {"a": 11.006, "b": 4.728, "c": 6.757, "beta": 116.22}, "sites": [["Sc", "2a", 0, 0, 0], ["Sc", "4i", 0.2799, 0, 0.6656], ["Sc", "4i", 0.3526, 0, 0.2025], ["Si", "2b", 0, 0.5, 0], ["O", "2d", 0, 0.5, 0.5], ["O", "4i", 0.1721, 0, 0.8433], ["O", "4i", 0.2025, 0, 0.3225]], "relaxed_in": "r²SCAN", "starting_structure": "a guess, made by putting other elements into a known structure and scaling its cell"}, "ground_state": {"method": "r²SCAN", "program": "dft", "energy_above_hull_meV_per_atom": 429, "magnetic_order": "none"}, "notes_on_the_results": {"notes": ["At Si, O1, O2 and O3, a coarser mesh of k-points may change the gradient by up to a quarter, or by 0.04 × 10²¹ V/m² where it is small.", "Where the asymmetry is near 1, Vzz's sign and axis say little.", "The remaining notes are on the crystal's structure and ground state.", "The crystal's relaxation moved far from the starting structure."]}, "run_times": {"this_property": ["r²SCAN single point with electric field gradients, 2 runs (11 atoms): 10 s (576 k-points) and 14 s (1,350 k-points) on 16 vCPUs (AMD EPYC)."]}}